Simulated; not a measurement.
{"step": "cyclo[CH(O)CH2CH2CHCHCH2CH2CH]* + O* → cyclo[CCH(O)CH2CH2CHCHCH2CH2]* + OH*", "face": "Ir(100)", "about": "Part of a network of reactions for the thermal atomic layer deposition of Ir on itself. The slab was cut from the crystal at rev-vdW-DF2's lattice (a = 3.859 Å), and is 7.7 Å thick, with its lowest 60% of atoms held. In rev-vdW-DF2 its surface energy is 22% above that of the lowest face that was tried, (111). In rev-vdW-DF2's tests of this slab with Cl, CO and an adatom, a finer k-mesh than the energies' moved an energy of adsorption by up to 0.009 eV (0.5%), a wider cell (where the site was the same) by 0.02 eV (0.9%), and more held layers by 0.06 eV (3.3%), where the percentages are of those energies' mean size. This face is as it was cut. A real clean Ir(100) takes on a denser, nearly hexagonal top layer, which many adsorbates undo, and which wasn't calculated.", "method": "Plane-wave PAW DFT in our DFT code. rev-vdW-DF2 made the structures and vibrations, from starts that learned potentials proposed, and r²SCAN+rVV10, optB88-vdW and RPBE are single points on those structures. optB88-vdW is close kin to rev-vdW-DF2, so their agreement shows little, and RPBE has no dispersion, so it binds large fragments too weakly. A star marks what is adsorbed. Each fragment is alone in its cell on a clean face, where a film that grows is crowded and rough. Energies are electronic, with no zero-point energy unless they say so. The slab is Ir125, with its lowest 75 atoms held, in a cell of 1.86 nm² by 25 Å, with a dipole correction. Its k-mesh is 2×2 shifted for structures and 3×3 shifted for energies, which are extrapolated from a Gaussian smearing of 0.2 eV. Each energy had a search for lower electronic states. rev-vdW-DF2's also tested for a magnet, and the other methods have spin only where it found one. Wavenumbers are with the slab held still, so by the reduced mass the stretch of a bond to one of its atoms is too low, by up to about half where that atom is much the lighter. Reactants and products are each at their lowest found, and apart, from runs that aren't among those timed here. Atoms count as bonded within 1.22 times the sum of their covalent radii plus 0.1 Å, and hollows of different stacking aren't told apart.", "search": "The learned potential PET-MAD began 18 scans and 40 guesses with the bonds half made, and refined the lowest, which it also tried at 24 other places. Another learned potential climbed from 32 copies of the lowest tops. DFT tried 2 of the lowest paths, and a lower one may exist. Moves between sites and conformers are taken to be faster than the step. One calculator jumped between all these structures, which is the likely cause of any warning on its trajectory's energy.", "known_errors": ["Against 15 barriers of small molecules on Ru, Rh, Ir and NiAl, derived from measurements (three are those of functionals that match molecular beams, one of them RPBE), the mean absolute error was 0.41 eV (46% of the mean size) in rev-vdW-DF2, 0.50 (55%) in r²SCAN+rVV10, 0.35 (39%) in optB88-vdW and 0.16 (18%) in RPBE. On average rev-vdW-DF2 put the 7 from the gas 0.56 eV (77%) too low, the 5 splittings on the surface 0.29 eV (31%) too low and the 3 recombinations 0.28 eV (22%) too high. In rev-vdW-DF2, 29 differences between them of over 0.2 eV (0.87 on average) were 58% off, and 86% had the right sign. So rev-vdW-DF2 missed our pass mark (0.2 eV and 25%, with differences under 50% off and 85% right in sign). RPBE met it. Trends between faces are barely tested. No measured case had a halogen, a precursor or a large ligand, or was on Mo or a silicide.", "A random 162 steps were searched again on PET-MAD alone, about three times as hard and from another seed. In rev-vdW-DF2 its top was over 0.1 eV lower (about 14% of a typical barrier) in 24, and that much higher in 11. Only 10 of the lower ones were converged saddles that lead to the products, and those were at most 0.5 eV lower.", "As a test of the program alone, VASP made r²SCAN+rVV10 single points on the same structures for 1099 steps of smaller fragments without spin. Its barriers differed from our DFT code's by a mean 0.004 eV (0.6% of their mean size), and by at most 0.03."], "outcome": "The top is a saddle that was converged on DFT's forces, with a negative curvature along its mode. DFT relaxations from its two sides gave the structures before and after it. Those could stop at 0.05 eV/Å, so either may be a shelf and no true minimum.", "top_above_the_reactants_eV": {"rev-vdW-DF2": 0.7, "r²SCAN+rVV10": 0.87, "optB88-vdW": 0.67, "RPBE": 0.66, "range": "0.21 eV, 29% of their mean size (0.20 eV without RPBE)"}, "reaction_energy_eV": {"rev-vdW-DF2": -1.01, "r²SCAN+rVV10": -1.07, "optB88-vdW": -0.95, "RPBE": -0.91, "range": "0.16 eV, 16% of their mean size (0.12 eV without RPBE)", "signs": "agree"}, "rates": {"about": "By transition-state theory, at kT/h over the highest in free energy of the top and the two sides, with no tunnelling, diffusion or count of equivalent paths. Where two fragments meet, a constant is per site, and is to be multiplied by both coverages. The adsorbate's atoms vibrate harmonically on a rigid slab, with imaginary modes and those under 50 cm⁻¹ raised to that, which understates the entropy of what is loosely bound.", "°C": [200, 300, 400], "forward": {"rev-vdW-DF2_zero_point_change_to_the_top_eV": -0.1, "rev-vdW-DF2_prefactor_over_the_top_at_300_°C_per_s": "4.8e+12", "log10_rate_constant_per_s": {"rev-vdW-DF2": [6.1, 7.3, 8.2], "r²SCAN+rVV10": [4.4, 5.9, 7.0], "optB88-vdW": [6.5, 7.6, 8.4], "RPBE": [6.6, 7.7, 8.5], "range": [2.2, 1.8, 1.5], "range_without_RPBE": [2.1, 1.7, 1.4]}}, "backward": {"rev-vdW-DF2_zero_point_change_to_the_top_eV": -0.1, "rev-vdW-DF2_prefactor_over_the_top_at_300_°C_per_s": "1.2e+13", "log10_rate_constant_per_s": {"rev-vdW-DF2": [-4.2, -1.1, 1.0], "r²SCAN+rVV10": [-6.6, -3.1, -0.7], "optB88-vdW": [-3.2, -0.3, 1.7], "RPBE": [-2.6, 0.2, 2.1], "range": [4.0, 3.3, 2.8], "range_without_RPBE": [3.4, 2.8, 2.4]}}}, "in_rev-vdW-DF2": {"apart": {"cyclo[CH(O)CH2CH2CHCHCH2CH2CH]*": "O to 2 Ir; C to 1 Ir (×2); C to 2 Ir; H to 1 Ir", "O*": "O to 2 Ir", "OH*": "O to 2 Ir", "cyclo[CCH(O)CH2CH2CHCHCH2CH2]*": "O to 2 Ir; C to 2 Ir (×2); C to 1 Ir; H to 1 Ir"}, "along_the_path": {"before": {"eV_against_the_top_on_the_structures_mesh": -0.65, "parting_C4–H5_Å": 1.1, "forming_H5–O22_Å": 2.07, "bonded": "O to 2 Ir (×2); C to 1 Ir (×3)"}, "top": {"eV_against_the_top_on_the_structures_mesh": 0.0, "parting_C4–H5_Å": 1.38, "forming_H5–O22_Å": 1.28, "bonded": "O to 2 Ir (×2); C to 1 Ir (×3)"}, "after": {"eV_against_the_top_on_the_structures_mesh": -0.88, "parting_C4–H5_Å": 2.53, "forming_H5–O22_Å": 0.98, "bonded": "O to 2 Ir (×2); C to 1 Ir (×3)"}}, "at_the_top": {"bonds_to_the_slab_Å": {"O1–Ir(s)": [2.05, 2.19], "C4–Ir(s)": [1.99], "C12–Ir(s)": [2.17], "C14–Ir(s)": [2.19], "O22–Ir(s)": [2.02, 2.04]}, "own_bonds_Å": {"O1–C2": 1.45, "C2–C4": 1.54, "C4–H5": 1.38, "C4–C6": 1.52, "C6–C9": 1.56, "C9–C12": 1.52, "C12–C14": 1.5, "C14–C16": 1.54, "C2–C19": 1.54, "C16–C19": 1.54}, "bader_charge_e": -1.12, "bader_charges_e": {"O1": -0.93, "C2": 0.45, "C4": -0.28, "C6": 0.03, "C9": 0.04, "C12": -0.1, "C14": -0.11, "C16": 0.03, "C19": 0.05, "O22": -0.84}, "work_function_eV": {"clean": 5.81, "with_it": 5.01}, "d_band_centre_of_the_bonded_atoms_when_clean_eV": -2.03, "largest_move_of_a_slab_atom_Å": 0.13, "wavenumbers_cm-1": "1617i 107 116 146 191 210 248 260 280 296 324 348 375 389 435 460 491 499 521 612 625 662 716 764 787 803 833 858 895 937 954 982 995 1022 1068 1079 1102 1148 1177 1182 1205 1222 1244 1253 1266 1274 1281 1302 1321 1335 1339 1399 1405 1410 1437 2859 2860 2874 2875 2888 2894 2909 2935 2952 2961 2996", "structure_Å": "O1 0.00 0.00 1.61; C2 0.38 -1.03 2.57; H3 -0.54 -1.24 3.15; C4 0.89 -2.35 1.98; H5 -0.19 -3.20 1.81; C6 1.75 -3.21 2.89; H7 1.74 -4.23 2.47; H8 1.25 -3.29 3.88; C9 3.23 -2.81 3.12; H10 3.33 -2.35 4.12; H11 3.81 -3.75 3.18; C12 3.97 -1.90 2.15; H13 5.05 -2.08 2.29; C14 3.75 -0.42 2.16; H15 4.72 0.08 2.37; C16 2.68 0.29 3.01; H17 2.42 1.24 2.51; H18 3.21 0.62 3.93; C19 1.39 -0.36 3.53; H20 1.62 -1.11 4.31; H21 0.83 0.44 4.05; O22 -1.31 -3.76 1.53; Ir(s) -1.56 0.23 0.08; Ir(s) 1.27 0.27 0.02; Ir(s) 1.25 -2.47 0.03; Ir(s) 3.96 -2.47 0.06; Ir(s) 3.93 0.23 0.07; Ir(s) -1.46 -5.23 0.12; Ir(s) -1.58 -2.45 0.01"}}, "notes": ["Whatever has over nine atoms other than H is in a wider cell than the rest. Each energy is taken against its own cell's clean slab."], "run_times": ["a search for a fragment's poses with the learned potential PET-MAD (146 atoms): 1,111 s on 16 vCPUs (AMD EPYC).", "a search for a step's saddles with the learned potential PET-MAD (147 atoms): 2,095 s on 16 vCPUs (AMD EPYC).", "rev-vdW-DF2 search for a saddle and its ends in our DFT code, with the learned potential PET-MAD choosing the steps (147 atoms): 4,007 s on 16 vCPUs (Intel Xeon).", "rev-vdW-DF2 relaxation of a slab in our DFT code (125 atoms): 186 s on 16 vCPUs (Intel Xeon).", "a run of our DFT code that needed more memory, 2 runs (125 to 147 atoms): 450 to 879 s each on 16 vCPUs (Intel Xeon).", "rev-vdW-DF2 single point on a slab in our DFT code, with a search for lower electronic states, 2 runs (125 to 147 atoms): 408 to 863 s each on 32 vCPUs (AMD EPYC, Intel Xeon).", "r²SCAN+rVV10 single point on a slab in our DFT code, with a search for lower electronic states, 2 runs (125 to 147 atoms): 405 to 442 s each on 16 vCPUs (AMD EPYC, Intel Xeon).", "optB88-vdW single point on a slab in our DFT code, with a search for lower electronic states, 2 runs (125 to 147 atoms): 155 to 306 s each on 16 vCPUs (AMD EPYC, Intel Xeon).", "RPBE single point on a slab in our DFT code, with a search for lower electronic states, 2 runs (125 to 147 atoms): 183 to 231 s each on 16 vCPUs (Intel Xeon).", "rev-vdW-DF2 single point on a slab in our DFT code, with a search for lower electronic states (125 atoms): 291 s on 16 vCPUs (Intel Xeon).", "searches for saddles and their ends with a learned potential, and not DFT (147 atoms): 11 s on one shared H100.", "rev-vdW-DF2 force constants of an adsorbate by finite differences in our DFT code, 4 runs (147 atoms): 1,660 to 3,226 s each on 16 vCPUs (AMD EPYC, Intel Xeon)."]}